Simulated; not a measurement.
{"formula": "K4Fe3F12", "space_group": "C2/m", "property": "magnetic ground state among collinear orders", "method": {"name": "r²SCAN+U (U = 2.5 eV on Fe)", "program": "dft", "known_error": "On oxides and halides with a U in our tests, it told rightly whether a magnet has a net moment or is an antiferromagnet in 158 of 184, missed measured ordered moments by 0.3 μB on average, and gave an order to 10 of 11 that really have none. Its competing phases and elements may have used one too. Put on one zero, their energies agreed within 0.13 meV per atom in nine of ten, but about one magnetic run in fifty ended in another state."}, "notes": ["The moments are spins alone, and a site's is that within a sphere whose radius is about 0.4 of its atom's shortest bond.", "A label such as Fe1 counts that element's sites, in the structure's order.", "In our tests on five chlorides and bromides, the gap in r²SCAN with a U was up to 1.5 eV too narrow. We have tested no fluoride, whose gap may be several eV too narrow.", "With a U, an order of the d orbitals can distort a crystal far more than it really does."], "caution": "Some of these results are doubtful; see the notes after them.", "structure": {"cell": {"a": 9.963, "b": 5.758, "c": 9.838, "beta": 109.31}, "sites": [["K", "4i", 0.1392, 0, 0.4152], ["K", "4i", 0.2854, 0, 0.8628], ["Fe", "2a", 0, 0, 0], ["Fe", "4i", 0.42, 0, 0.2568], ["F", "4i", 0.2177, 0, 0.1217], ["F", "4i", 0.3838, 0, 0.6419], ["F", "8j", 0.0438, 0.2611, 0.8792], ["F", "8j", 0.1274, 0.2553, 0.6415]], "relaxed_in": "r²SCAN+U (U = 2.5 eV on Fe)", "starting_structure": "a measured one from the Crystallography Open Database"}, "values": {"magnetic_order": "ferrimagnetic", "kind_of_order_is_decided_in_this_method": false, "net_moment_μB_per_formula_unit": 6.0, "magnetisation_T": 0.26, "site_moments_μB": {"Fe1": -3.46, "Fe2": 4.0, "F1": 0.04, "F4": 0.13, "F2": 0.12}, "list_of_orders": [{"order": "spins opposed in all of the Fe1–Fe2 pairs at 4.09 Å, all at 4.12 Å and all of the Fe2–Fe2 pairs at 4.51 Å", "energy_meV_per_magnetic_atom": -47}, {"order": "the ground state's order (spins opposed in all of the Fe1–Fe2 pairs at 4.09 Å, all at 4.12 Å and none of the Fe2–Fe2 pairs at 4.51 Å)", "energy_meV_per_magnetic_atom": -47}, {"order": "spins opposed in all of the Fe1–Fe2 pairs at 4.09 Å, none at 4.12 Å and all of the Fe2–Fe2 pairs at 4.51 Å", "energy_meV_per_magnetic_atom": -34}, {"order": "parallel spins", "energy_meV_per_magnetic_atom": 0}]}, "measured": ["The measured magnetic order is ferrimagnetic, with Fe²⁺ spins roughly antiparallel to Fe³⁺ spins, at 10 K, by magnetisation and neutron diffraction, on a powder (Kim et al., Inorganic Chemistry, 2015).", "The measured net moment is 5.41 μB per formula unit, at 10 K, by magnetisation and neutron diffraction, on a powder (Kim et al., Inorganic Chemistry, 2015).", "A real order can be non-collinear, or repeat over a longer distance than any of the few arrangements that are calculated.", "A measured moment includes the orbital part, which a calculation without spin–orbit coupling leaves out.", "Measured on K4Fe3F12 (R-3m): net moment 0.285 μB/atom (at 10 K, by magnetisation and neutron diffraction, on a powder)."], "ground_state": {"method": "r²SCAN+U", "program": "dft", "energy_above_hull_meV_per_atom": 0}, "notes_on_the_results": {"notes": ["By their coarse meshes of k-points, the list's energies can be several meV off.", "The crystal's structure is within 0.1 Å of space group R-3m.", "The crystal's relaxation began in space group R-3m with 19 atoms in the primitive cell, and didn't keep that symmetry.", "The magnetic order is undecided, since the lowest states are too close to rank with confidence. One of them has opposed spins and no net moment, and the values are for another. Spins are opposed in all of the Fe1–Fe2 pairs at 4.08 Å and in all at 4.11 Å. The pairs that F bridges at over 140° are Fe–F–Fe at 4.08 Å (175°) and 4.11 Å (174°), all opposed.", "No state is clearly lower than this one, of those found from 14 collinear starts. The list's distances and energies, per Fe, are from rougher runs with fewer k-points, on the structure relaxed from parallel spins. With the two compared states relaxed and with the full k-points, this state lies 47 meV per Fe below parallel spins. The list leaves out further states, from −33 up.", "The electrons with a U may settle in several states, and this is the lowest that a search found in this cell. The orbitals with a U have less symmetry than the starting structure, and the atoms were free to follow. A run that starts from free atoms' orbitals, with high parallel spins, ends instead in a metal. That lies 40 meV per atom above the lowest state that a search of the orbitals finds, with both on a starting guess that a learned potential had relaxed and DFT hadn't."]}}